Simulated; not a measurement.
{"formula": "Y3PdPt8", "space_group": "R3m", "property": "plasma frequency and Fermi velocity", "method": {"name": "r²SCAN", "program": "The DFT code and BoltzTraP2 26.3.1", "known_error": "In our tests on 28 metals, its plasma frequencies missed the measured ones by 13% in the median and were mostly too high, most of all in the magnets Fe and FeSn, at 1.7 and 2.6 times the measured."}, "notes": ["BoltzTraP2 interpolated the bands from 290 irreducible k-points. The sums over the Fermi surface are at 300 K, without spin–orbit coupling. The plasma frequency is Drude's, unscreened. All electrons are taken to have one mean free path λ, which isn't calculated. Correlations that make electrons heavier are left out."], "structure": {"cell": {"a": 5.353, "c": 26.32}, "sites": [["Y", "3a", 0, 0, 0], ["Y", "3a", 0, 0, 0.1315], ["Y", "3a", 0, 0, 0.5226], ["Pd", "3a", 0, 0, 0.6402], ["Pt", "3a", 0, 0, 0.3209], ["Pt", "3a", 0, 0, 0.8209], ["Pt", "9b", 0.1667, 0.8333, 0.4047], ["Pt", "9b", 0.1681, 0.8319, 0.9038]], "relaxed_in": "r²SCAN", "starting_structure": "a calculated one from the Alexandria database"}, "values": {"plasma_frequency_eV": 3.6, "rms_fermi_velocity_1e5_m_per_s": 3.53, "resistivity_times_mean_free_path_1e-16_ohm_m2": 14.9, "lowest_plasma_frequency_eV": 3.56, "highest_plasma_frequency_eV": 3.69, "resistivity_times_mean_free_path_along_best_axis_1e-16_ohm_m2": 14.7, "resistivity_times_mean_free_path_along_worst_axis_1e-16_ohm_m2": 15.1}, "ground_state": {"method": "r²SCAN", "program": "dft", "energy_above_hull_meV_per_atom": 33, "magnetic_order": "none"}, "notes_on_the_results": {"notes": ["The plasma frequency is 3.56 eV in the ab plane and 3.69 along c, with a root mean square of 3.60. On their own k-mesh, these sums have 0.72 states per eV and atom at the Fermi level.", "The resistivity times λ is 15.1 × 10⁻¹⁶ Ω m² in the ab plane and 14.7 along c, with a harmonic mean of 14.9."]}, "run_times": {"this_property": ["r²SCAN single point with band energies (12 atoms, 242 k-points, bands at 48 k-points): 39 s on 4 vCPUs (Intel Xeon).", "r²SCAN single point with band energies, 4 runs (12 atoms, 242 k-points): from 16 s (bands at 98 k-points) to 76 s (bands at 320 k-points) on 16 vCPUs, summing to 2.5 min.", "BoltzTraP2, band interpolation and Boltzmann transport, 3 runs (12 atoms, 8 bands): from 3 s (48 irreducible k-points) to 4 s (290 irreducible k-points) on 4 vCPUs (AMD EPYC), summing to 10 s.", "Together these used 43 vCPU-minutes."]}}